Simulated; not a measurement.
{"formula": "V6PtGa", "space_group": "Pm-3", "property": "surface energy and work function", "of": {"face": "(1 0 0)", "terminations": ["V2Ga, with V at 1.20 Å beneath it as cut", "V, with V2Pt at 1.19 Å beneath it as cut"]}, "method": {"name": "r²SCAN on a slab", "program": "dft", "known_error": "In our r²SCAN tests on four faces of Fe and Ni, work functions were 0.25 to 1.0 eV too low, and Fe's mean surface energy matched measurement; other magnets' are untested."}, "notes": ["The slab was started in the crystal's magnetic order, and no other was tried at the face.", "The surface stress is rough: in our test on one face of a metal, it went from 0.8 to 1.9 N/m with the mesh and the thickness.", "The moments are sizes, for each element's outermost atoms, however deep those lie. Each is within a sphere whose radius is about 0.4 of its atom's shortest bond, so a change in that bond at the face changes the value by that alone.", "The cut breaks 39.4 V–V (2.41 to 2.94 Å), 17.5 V–Ga (2.67 to 2.68 Å) and 8.8 V–Pt (2.67 Å) bonds per nm², for the two new faces together.", "The slab's two sides differ, so its energy and stress are their means, and any pair of numbers is in the order of the terminations.", "The slab is bare and stoichiometric. A learned potential (PET-OMat) chose its cut and starting positions, from which r²SCAN relaxed it, with its middle held. A reconstruction may have been missed, and no other thickness was tried.", "The values leave out spin–orbit coupling."], "caution": "The crystal's structure or ground state is in some doubt; see the notes after the results.", "values": {"mean_surface_energy_J_per_m2": 2.45, "work_function_eV": [4.42, 3.86], "mean_tensile_surface_stress_averaged_over_directions_N_per_m": 2.0, "outer_atoms_move_out_from_slab_middle_A": [{"V": -0.16, "Ga": 0.13}, {"V": -0.04}], "moment_within_spheres_of_topmost_atoms_μB": [{"V": 1.18}, {"V": 1.7}], "their_moment_within_spheres_in_the_crystal_μB": [{"V": 0.58}, {"V": 0.58}]}, "structure": {"cell": {"a": 4.781}, "sites": [["V", "6f", 0.2484, 0, 0.5], ["Pt", "1a", 0, 0, 0], ["Ga", "1b", 0.5, 0.5, 0.5]], "relaxed_in": "r²SCAN", "starting_structure": "a calculated one from the Open Quantum Materials Database", "slab": {"atoms": 24, "thickness_A": 14.3, "surface_cell": {"a": 4.78, "b": 4.78, "gamma": 90.1}}}, "ground_state": {"method": "r²SCAN", "program": "dft", "energy_above_hull_meV_per_atom": 9, "magnetic_order": "antiferromagnetic", "kind_of_order_is_decided_in_this_method": false}, "notes_on_the_results": {"notes": ["The remaining notes are on the crystal's structure and ground state.", "The magnetic order is undecided, since the lowest states are too close to rank with confidence. DFT often gives a metal weak moments that the real one lacks, so this one's may not be real.", "In its magnetic order, a distortion strains the crystal by up to 0.2%, which is averaged out in the structure that is given."]}, "run_times": {"this_property": ["The learned potential PET-OMat, first guess at the structure, which DFT may not use (8 atoms): 18 s on 4 vCPUs (Intel Xeon).", "The learned potential PET-OMat, screening and relaxations of candidate slabs, 3 runs (at most 96 atoms): from 53 s (1 face) to 2.2 min (9 faces) on 16 vCPUs, summing to 4.1 min.", "r²SCAN relaxation in a fixed cell, 6 runs (spin-polarised, cell with vacuum): from 9.1 min (24 atoms, 64 k-points, 7 steps) to 71 min (64 atoms, 24 k-points, 11 steps) on 16 vCPUs, summing to 2.4 h.", "r²SCAN single point, 12 runs (spin-polarised): from 25 s (8 atoms, 1,536 k-points) to 22 min (64 atoms, 40 k-points, cell with vacuum) on 16 vCPUs, summing to 95 min.", "Together these used 64 vCPU-hours.", "These runs were for 6 cuts of its faces together."]}}